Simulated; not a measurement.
{"formula": "ZnSe", "space_group": "F-43m", "property": "a dopant's or impurity's charge states, levels and formation energy", "of": {"defect": "N on Se's site"}, "series": ["Guests on Se's site in ZnSe (F-43m)", "N on Se's site in different crystals"], "results": {"r²SCAN": {"method": {"name": "r²SCAN supercell at one k-point, searched from several starting structures in PBEsol, corrected for its size, and set against HSE06's band edges, with the energies of the states that are stable or nearly so from a larger supercell of 128 atoms", "program": "VASP 6.6.1 for the supercells and the alignment of the band edges, and our DFT code for the host's permittivities, gap in HSE06 and competing phases, with our own scripts for the search, the relaxations and the size correction", "known_error": "As it's run here, 23 levels of single acceptors were 0.20 eV from measured ones on average, or 48% of their mean depth, and mostly too deep. It gave no value for 1 more, which may be the harder ones. The tests of the method as it's run here weren't blind: the calculation, and our rules for which values count, were refined after results on those cases had been seen, though nothing was fitted to them. With earlier builds and no larger supercell, a blind test missed our pass mark on 15 acceptors, whose depths were 0.20 eV from measured ones on average (75% of the mean depth), and mostly too large. Formation energies were checked only for 8 interstitial 3d metals in Si, and were 0.43 eV (16%) from measured ones on average, and mostly too low.", "formation_energies": "They are VASP's, all raised by 0.09 eV, which is our DFT code's difference from it on single points at a charge of −1, each with its own elements. That is because VASP's PAW files here are lighter."}, "values": {"host_band_gap_in_HSE06_eV": 2.42, "stable_charges": [0, -1], "transition_levels": [{"charges": "0/-1", "rests_on": "a hydrogen-like model with r²SCAN's band mass", "above_valence_band_eV": 0.11, "below_conduction_band_eV": 2.31, "kind": "shallow acceptor"}], "formation_energy_with_fermi_level_at_valence_band_top_eV": {"+1": 3.63, "0": 2.88, "-1": 2.99}, "formation_energy_with_fermi_level_in_mid_gap_eV": 1.78, "growth_for_these_energies": {"favours_the_defect": "most", "chemical_potentials_from_elements_at_0_K_eV": {"N": -1.03, "Se": -1.7}, "in_equilibrium_with": ["N₂ gas at 1000 K and 1 bar", "elemental Zn"]}}, "bader_charges": {"method": "Bader's partition of r²SCAN's density in our DFT code, on VASP's structures and spins, in units of e. They are usually much smaller than formal charges.", "by_the_cell's_charge": {"−1": {"guest": -1.47, "atom_that_it_replaces": -0.84, "nearest_neighbours": [{"element": "Zn", "count": 4, "mean_charge": 0.93, "in_the_perfect_crystal": 0.84}]}}}, "second_code": {"method": "Our DFT code repeated the stable states in r²SCAN as single points on VASP's structures and spins, with its own PAW files and its own energies of the elements. It then searched each for a lower electronic state, with the spin free and the atoms held. The structures, the band edges, any change in a larger supercell and any hydrogen-like estimate are taken from the first calculation, so those aren't checked.", "formation_energy_from_the_elements_in_mid_gap": {"VASP_eV": 2.36, "dft_eV": 2.45, "difference_as_percent": 3.9}, "search_by_charge": {"−1": "It found no state more than 0.05 eV lower."}}}, "HSE06": {"method": {"name": "HSE06 supercell at one k-point, with the atoms relaxed from where r²SCAN left them after a search in PBEsol, and corrected for its size, with r²SCAN's changes of energy in a larger supercell of 128 atoms", "program": "Our DFT code, after the semilocal runs in VASP 6.6.1, with our own scripts for the search, the relaxations and the size correction", "known_error": "As it's run here, 22 levels of single acceptors were 0.12 eV from measured ones on average, or 29% of their mean depth. It gave no value for 2 more, which may be the harder ones. The tests of the method as it's run here weren't blind: the calculation, and our rules for which values count, were refined after results on those cases had been seen, though nothing was fitted to them."}, "values": {"host_band_gap_eV": 2.42, "stable_charges": [0, -1], "transition_levels": [{"charges": "0/-1", "rests_on": "a hydrogen-like model with r²SCAN's band mass", "above_valence_band_eV": 0.11, "below_conduction_band_eV": 2.31, "kind": "shallow acceptor"}]}}, "DD-RSH-CAM": {"method": {"name": "DD-RSH-CAM supercell at one k-point, with the atoms relaxed from where r²SCAN left them after a search in PBEsol, and corrected for its size, with r²SCAN's changes of energy in a larger supercell of 128 atoms", "program": "Our DFT code, after the semilocal runs in VASP 6.6.1, with our own scripts for the search, the relaxations and the size correction", "known_error": "As it's run here, 20 levels of single acceptors were 0.53 eV from measured ones on average, or 122% of their mean depth, and mostly too deep. We count that as a miss. It gave no value for 4 more, which may be the harder ones. The tests of the method as it's run here weren't blind: the calculation, and our rules for which values count, were refined after results on those cases had been seen, though nothing was fitted to them."}, "values": {"host_band_gap_eV": 3.08, "stable_charges": [0, -1], "transition_levels": [{"charges": "0/-1", "above_valence_band_eV": 0.29, "below_conduction_band_eV": 2.79}], "capture_of_a_carrier": {"charge_before": 0, "captures": "electron", "zero_phonon_line_eV": 2.79, "relaxation_energy_eV": 2.06, "classical_barrier_to_nonradiative_capture_eV": 0.07, "emission_peak_if_radiative_eV": null, "emission_width_at_300_K_eV": null}}}}, "formation_energy_from_the_elements_in_mid_gap": {"about": "The guest comes from its element at 0 K, and any atom that it replaces returns to its own, so no compound limits their chemical potentials. The Fermi level is in the middle of HSE06's gap, and each method has its own lowest charge there. The elements have r²SCAN's structures and magnetic orders in each method, but for weak moments and moves worth under 0.05 eV, and any change that r²SCAN found in a larger supercell is added in each. Unless it's noted otherwise, the r²SCAN and rev-vdW-DF2 values are VASP's, shifted by our DFT code's difference from it on single points in r²SCAN. The HSE06 value comes from the same code and supercells as its levels, with no dispersion forces. The rev-vdW-DF2 value comes from single points in VASP on r²SCAN's structures and spins, at each charge within 0.5 eV of the lowest in r²SCAN. HSE06's and rev-vdW-DF2's formation energies haven't been checked against measurements.", "r²SCAN": {"program": "VASP, shifted towards our DFT code", "charge": -1, "energy_eV": 2.45}, "HSE06": {"program": "our DFT code", "charge": -1, "energy_eV": 2.65, "by_charge_with_fermi_level_at_valence_band_top_eV": {"−1": 3.86}}, "rev-vdW-DF2": {"program": "VASP, shifted towards our DFT code", "charge": -1, "energy_eV": 1.97}, "agreement": {"on_the_sign": "they agree", "spread_eV": 0.68, "spread_as_percent_of_the_mean_size": 29}}, "explaining_quantities": {"about": "These are for the first supercell, and the charges that came out stable, except those whose energy is only an estimate. Each functional relaxes from the last one's structure, and stops once it's predicted to gain under 8 meV more (16 in r²SCAN, after its first step), so distances may be a few hundredths of an Å off its own minimum, or still the last one's. One k-point can split bonds that should be equal, by as much as 6% for a soft centre in a narrow gap, and so a splitting of that size doesn't show a real distortion. A guest's move off its site may be false too. Orbitals are Kohn–Sham ones at the supercell's one k-point, which misses the band edges, and count from that functional's own valence-band top with no correction for the cell's charge, so they aren't transition levels. The nearest atoms needn't all be bonded.", "host_band_edges_on_r²SCAN's_structure_with_the_mean_potentials_aligned": {"r²SCAN": {"valence_band_top_eV": 0.0, "conduction_band_bottom_eV": 1.87}, "HSE06": {"valence_band_top_eV": -0.34, "conduction_band_bottom_eV": 2.08}}, "host_static_permittivity_in_r²SCAN_principal_values": [9.5, 9.5, 9.5], "r²SCAN": {"moments_and_shares": "within VASP's atomic spheres", "nearest_atoms_of_the_replaced_atom_Å": {"Zn": [2.45, 2.45, 2.46, 2.46]}, "by_charge": {"-1": {"no_atom_moved_in_this_functional": true, "nearest_atoms_Å": {"Zn": [1.98, 1.98, 1.98, 1.98]}, "guest_off_its_site_Å": 0.01, "largest_move_of_a_host_atom_Å": 0.48, "the_cell's_moment_μB": 0, "highest_filled_orbital": {"eV": -0.01, "percent_on_the_guest": 3}, "lowest_empty_orbital": {"eV": 2.72, "percent_on_the_guest": 7}}}}, "HSE06": {"moments_and_shares": "Hirshfeld's and Voronoi's, in our DFT code", "nearest_atoms_of_the_replaced_atom_Å": {"Zn": [2.45, 2.45, 2.46, 2.46]}, "by_charge": {"-1": {"no_atom_moved_in_this_functional": true, "nearest_atoms_Å": {"Zn": [1.98, 1.98, 1.98, 1.98]}, "guest_off_its_site_Å": 0.01, "largest_move_of_a_host_atom_Å": 0.48, "the_cell's_moment_μB": 0, "highest_filled_orbital": {"eV": -0.05, "percent_on_the_guest": 3}, "lowest_empty_orbital": {"eV": 3.35, "percent_on_the_guest": 5}}}}, "DD-RSH-CAM": {"moments_and_shares": "Hirshfeld's and Voronoi's, in our DFT code", "nearest_atoms_of_the_replaced_atom_Å": {"Zn": [2.45, 2.45, 2.46, 2.46]}, "by_charge": {"0": {"nearest_atoms_Å": {"Zn": [1.97, 1.97, 1.98, 3.42]}, "guest_off_its_site_Å": 0.47, "largest_move_of_a_host_atom_Å": 0.5, "the_cell's_moment_μB": 1, "moment_on_the_guest_μB": 0.84, "highest_filled_orbital": {"eV": -0.13, "percent_on_the_guest": 1}, "lowest_empty_orbital": {"eV": 2.77, "percent_on_the_guest": 59}}, "-1": {"no_atom_moved_in_this_functional": true, "nearest_atoms_Å": {"Zn": [1.98, 1.98, 1.98, 1.98]}, "guest_off_its_site_Å": 0.01, "largest_move_of_a_host_atom_Å": 0.48, "the_cell's_moment_μB": 0, "highest_filled_orbital": {"eV": -0.04, "percent_on_the_guest": 3}, "lowest_empty_orbital": {"eV": 3.98, "percent_on_the_guest": 6}}}}}, "structure": {"host": {"relaxed_in": "r²SCAN", "relaxed_by": "our DFT code", "cell": {"a": 5.667}, "sites": [["Zn", "4a", 0, 0, 0], ["Se", "4c", 0.25, 0.25, 0.25]], "starting_structure": "a measured one from the Crystallography Open Database"}, "defect_in_r²SCAN": {"supercell_vectors_Å": [[-8.5, 0.0, 8.5], [0.0, 8.5, 8.5], [-8.5, 8.5, 0.0]], "the_16_nearest_atoms_from_the_guest_by_charge_Å": {"-1": [["Zn", -1.14, 1.14, 1.14], ["Zn", 1.14, 1.14, -1.14], ["Zn", 1.14, -1.15, 1.14], ["Zn", -1.14, -1.14, -1.14], ["Se", -2.78, 2.77, 0.04], ["Se", -0.03, 2.77, 2.77], ["Se", 0.04, 2.77, -2.78], ["Se", 2.78, 2.77, -0.03], ["Se", -2.78, -0.04, -2.78], ["Se", 2.78, -0.04, 2.78], ["Se", -2.78, 0.02, 2.78], ["Se", 2.78, 0.02, -2.78], ["Se", 0.02, -2.79, 2.78], ["Se", 2.78, -2.79, 0.02], ["Se", -0.03, -2.79, -2.78], ["Se", -2.78, -2.79, -0.02]]}}}, "notes": {"on all the methods": ["Charges from +1 to −3 were calculated, in a supercell of 54 atoms whose images lie 12.0 Å apart. There, at one mean-value k-point, away from Γ, VASP relaxed 38 defect structures with PBEsol, and then, with r²SCAN, the best at each charge that the defect held. A relaxation stops, often at its first step in the second functional, once it is predicted to gain under 4 meV more in the first or 8 meV in the second (16 after its first step), and that gain is counted. One that runs out of steps may have up to 50 meV left. The size correction (after Kumagai and Oba) uses a static permittivity of 9.5. Of the structures in PBEsol, 16 began from random distortions, at charges of 0 and −1, and nine of these came to no usable end. Where PBEsol left other forms near the best there, the lowest few were relaxed in r²SCAN too. Last, two in PBEsol began from the best structure of a nearby charge. That stage, with its finds carried to nearby charges, lowered the first supercell's own state by 0.22 eV at 0. Its best at −2 was so far from stable in PBEsol that it was taken no further.", "Only the nearest neighbours are listed, so longer bonds may be left out.", "Every value leaves out spin–orbit coupling, which in r²SCAN narrows the host's gap by 0.12 eV (7%).", "The host was relaxed with its symmetry kept. On a coarser k-mesh that both codes took, VASP's gap with the supercell's PAW files differs from our DFT code's in HSE06 by −0.020 eV (−0.8%), and in DD-RSH-CAM by −0.033 eV (−1.1%).", "DD-RSH-CAM's share of exact exchange comes from the electronic permittivity in r²SCAN, and wasn't made self-consistent. Fitted to the screening in the random-phase approximation on r²SCAN's bands, its inverse range is 1.23 Å⁻¹.", "The search can still miss a lower structure. In 91 settled defects of a random sample, twelve further random starting structures at each charge that they held lowered the least energy at some Fermi level by over 0.1 eV in 11, in r²SCAN's first supercell. The median of those falls was 0.4 eV (17% of the gap), and the largest 1.9 eV. Counting unstable charges too, 27 of 424 states fell by over 0.1 eV. This record's values include no such further random structures.", "At a charge of 0, the stage with random starts replaced the search's earlier state, for a gain of under 0.5 eV. That earlier state didn't go on to any larger supercell or hybrid, where it could be the lower. ", "To scale any error here, 0.1 eV is 4.1% of this crystal's gap in HSE06. The tests and other runs of ours that the methods' notes cite mostly used earlier builds of the programs."], "on r²SCAN": ["Aligned by the mean electrostatic potential, HSE06's valence-band top lies 0.34 eV below r²SCAN's, and its conduction-band bottom 0.21 eV above r²SCAN's, whose gap is 1.87 eV with the supercell's settings. Unless it is said below, a deep level stays put while those edges move, so its depth changes by that edge's shift.", "With r²SCAN, VASP also relaxed the states that are stable or nearly so in a larger supercell, of 128 atoms whose images lie 16.0 Å apart, and corrected them likewise. That changed their energies by +0.04 eV at 0 and −0.09 eV at −1. The results include those changes, while the structures are the first cell's. Any other charge takes the change of the nearest one that was repeated. Counting from the valence-band top, the first cell alone gave (0/−1) shallow, about 0.11 eV from the valence-band top by a hydrogen-like model.", "The level (0/−1) is shallow: no deeper state of its hole was found by a search that began in PBEsol, and a hydrogen-like model with a calculated band mass of 0.74 free-electron masses binds it by roughly 0.11 eV. No positive state was found to be stable in the gap (though the crossing (+1/−1) lies only 0.32 eV inside the valence band).", "At a charge of −1, it has 4 Zn at 1.98 Å, where Se had 4 Zn at 2.45 Å.", "At a charge of +1 it or the atoms near it can rearrange, but the best such structure that was found misses being stable by 0.75 eV where it comes nearest: it has 1 Se at 2.02 Å and 3 Zn at 2.03 Å, where Se had 4 Zn at 2.45 Å (of which 1 Zn is now 4.01 Å away), and lies 1.1 Å off the site, and one Se atom has moved 1.0 Å towards the defect's site.", "N₂ is taken as no richer than at 1000 K and 1 bar, and all else is at 0 K.", "HSE06 often makes so wide a gap too narrow, by a few tenths of an eV or, in the widest, by over 2 eV, so levels may lie further from one edge or both than is given, and one just inside the true gap may be missed. The edges' error also passes into the formation energies of charged states, and of those with a shallow or localised carrier.", "The chemical potentials rest on energies at 0 K in r²SCAN, by our DFT code, of the elements, the host and any competing phases, each relaxed within its symmetry and searched for lower magnetic states in small cells. Those phases were picked from lists of known and predicted crystals by earlier calculations and learned potentials' estimates, so one may have been missed. Unmeasured cells that seem to be only the host with a little of the guest weren't counted."], "on HSE06": ["Our DFT code then relaxed the perfect cell and four of the defect's structures in HSE06, on the same lattice. The perfect cell's atoms hardly moved. The valence-band top is the perfect cell's highest level, moved by HSE06's step from its k-point to the true top, and the gap of 2.4 eV is HSE06's by our DFT code.", "At each structure's end our DFT code searched for a lower electronic state, with the net spin free. The atoms were held in that search, so it can miss a state that is lower only once they have moved. For the states that count it found none more than 0.03 eV lower.", "With r²SCAN, VASP also relaxed the states that are stable or nearly so in a larger supercell, of 128 atoms whose images lie 16.0 Å apart, and corrected them likewise. That changed their energies by +0.04 eV at 0 and −0.09 eV at −1. HSE06 wasn't run in that cell, and its energies at those charges are given the same changes. Any other charge takes the change of the nearest one that was repeated.", "As the Fermi level rises through the gap, the defect's charge goes from 0 to −1. (0/−1) is shallow: no deeper state of its hole was found, and a hydrogen-like model with a calculated band mass of 0.74 free-electron masses binds it by roughly 0.11 eV. No positive state was found to be stable in the gap (though the crossing (+1/−1) lies only 0.24 eV inside the valence band).", "Counting from the valence-band top, the study from r²SCAN's energies, in the same gap, has (0/−1) shallow, about 0.11 eV from the valence-band top by a hydrogen-like model.", "At a charge of −1, it has 4 Zn at 1.98 Å, where Se had 4 Zn at 2.45 Å.", "At a charge of +1 it can rearrange, but the best such structure that was found misses being stable by 0.58 eV where it comes nearest: it has 1 Se at 2.00 Å and 3 Zn at 2.03 Å, where Se had 4 Zn at 2.45 Å (of which 1 Zn is now 3.98 Å away), and lies 1.1 Å off the site, and one Se atom has moved 1.0 Å towards the defect's site.", "The defect's own relaxation in HSE06 gained 0.01 eV at +1, 0.01 eV at 0 and 0.00 eV at −1.", "These further numbers aren't settled. Another state at a charge of 0 isn't counted, since some of the charge is in a band. If it is counted, then by HSE06's own states, at +1, 0 and −1, (0/−1) lies 0.06 eV above the valence-band top. The energy of so spread a hole depends on the cell. At its one k-point, the perfect crystal's highest filled level lies 0.11 eV below the valence-band top, and the hole gains up to 0.11 eV by exchange with itself.", "A shallow level's depth isn't the hybrid's own, since the model takes the mass and permittivity that the study in r²SCAN used. HSE06 often makes so wide a gap too narrow, by a few tenths of an eV or, in the widest, by over 2 eV, so levels may lie further from one edge or both than is given, and one just inside the true gap may be missed."], "on DD-RSH-CAM": ["Our DFT code then relaxed the perfect cell and four of the defect's structures in DD-RSH-CAM, on the same lattice. The perfect cell's atoms hardly moved. The valence-band top is the perfect cell's highest level, moved by DD-RSH-CAM's step from its k-point to the true top, and the gap of 3.1 eV is DD-RSH-CAM's by our DFT code. DD-RSH-CAM's share of exact exchange falls from 100% at short range to 16% at long range, which is the inverse of the crystal's electronic permittivity, and is half way between at 0.4 Å.", "At each structure's end our DFT code searched for a lower electronic state, with the net spin free. The atoms were held in that search, so it can miss a state that is lower only once they have moved. For the states that count it found none more than 0.03 eV lower.", "With r²SCAN, VASP also relaxed the states that are stable or nearly so in a larger supercell, of 128 atoms whose images lie 16.0 Å apart, and corrected them likewise. That changed their energies by +0.04 eV at 0 and −0.09 eV at −1. DD-RSH-CAM wasn't run in that cell, and its energies at those charges are given the same changes. Any other charge takes the change of the nearest one that was repeated.", "As the Fermi level rises through the gap, the defect's charge goes from 0 to −1. (0/−1) lies 0.29 eV above the valence-band top and 2.79 eV below the conduction-band bottom. No positive state was found to be stable in the gap (though the crossing (+1/0) lies only 0.22 eV inside the valence band).", "Counting from the valence-band top, the study from r²SCAN's energies, in HSE06's gap of 2.4 eV, has (0/−1) shallow, about 0.11 eV from the valence-band top by a hydrogen-like model.", "At a charge of −1, it has 4 Zn at 1.98 Å, where Se had 4 Zn at 2.45 Å. At a charge of 0, with one unpaired electron and 83% of the atoms' spin on one N, it has 3 Zn at 1.97 Å, where Se had 4 Zn at 2.45 Å (of which 1 Zn is now 3.42 Å away), and lies 0.5 Å off the site.", "At a charge of +1 it can rearrange, but the best such structure that was found misses being stable by 0.22 eV where it comes nearest: it has 1 Se at 1.99 Å and 3 Zn at 2.03 Å, where Se had 4 Zn at 2.45 Å (of which 1 Zn is now 3.93 Å away), and lies 1.1 Å off the site, and one Se atom has moved 1.0 Å towards the defect's site.", "The defect's own relaxation in DD-RSH-CAM gained 0.04 eV at +1, 0.01 eV at 0 and 0.00 eV at −1.", "At a charge of 0 the defect can capture an electron from the conduction-band bottom, which frees 2.79 eV. The atoms then move, by 8.8 amu^½ Å in mass-weighted distance, and give 2.06 eV to phonons, so the emission peaks at 0.74 eV. Of that relaxation, 0.13 eV is the correction for the cell's size, mostly for the ions' polarisation beyond it. The motion and its forces are only those within the cell. That makes the band 0.40 eV wide at half its height in the cold, and 0.78 eV at 300 K. The two states' parabolas cross 0.07 eV up, which is the classical barrier to capture without light. Any error in DD-RSH-CAM's gap passes into these energies. Stiff modes rule the phonons' mean energy, so the Huang–Rhys factor is a lower bound. By these energies so much of what the capture frees goes to phonons that it would hardly give light, so its peak and width are only for information. This hybrid's light, as it's calculated here, wasn't checked against measurement."]}, "run_times": ["HSE06 single point, with a search for lower states, in our DFT code (54 atoms): 15 s on one H200.", "HSE06 relaxation, with a search for lower states, in our DFT code, 2 runs (54 atoms): 16 to 22 s each on one H200.", "HSE06 band edges of the host in our DFT code (2 atoms): 8 s on 16 vCPUs (AMD EPYC).", "HSE06 relaxation, with a search for lower states, in our DFT code, 3 runs (54 atoms): 282 to 457 s each on 8 vCPUs (AMD EPYC).", "DD-RSH-CAM single point, with a search for lower states, in our DFT code (54 atoms): 25 s on one H200.", "DD-RSH-CAM relaxation, with a search for lower states, in our DFT code (54 atoms): 17 s on one H200.", "DD-RSH-CAM band edges of the host in our DFT code (2 atoms): 11 s on 16 vCPUs (AMD EPYC).", "DD-RSH-CAM relaxation, with a search for lower states, in our DFT code, 3 runs (54 atoms): 404 to 708 s each on 8 vCPUs (AMD EPYC).", "DD-RSH-CAM relaxation, with a search for lower states, in our DFT code (54 atoms): 29 s on one H100.", "DD-RSH-CAM single point, with a search for lower states, in our DFT code (54 atoms): 13 s on one H100.", "HSE06 single point of a reference in our DFT code, 2 runs (2 to 3 atoms): 8 to 26 s each on 8 vCPUs (AMD EPYC).", "r²SCAN single point, with a search for lower states, in our DFT code, 2 runs (54 atoms): 44 to 45 s each on 8 vCPUs (AMD EPYC).", "r²SCAN single point of a reference in our DFT code, 2 runs (2 to 3 atoms): 3 to 4 s each on 8 vCPUs (AMD EPYC)."]}